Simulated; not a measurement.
{"formula": "MgAlVO4", "space_group": "Imma", "property": "magnetic ground state among collinear orders", "method": {"name": "r²SCAN+U (U = 1 eV on V)", "program": "dft", "known_error": "On oxides and halides with a U in our tests, it told rightly whether a magnet has a net moment or is an antiferromagnet in 158 of 184, missed measured ordered moments by 0.3 μB on average, and gave an order to 10 of 11 that really have none. Its competing phases and elements may have used one too. Put on one zero, their energies agreed within 0.13 meV per atom in nine of ten, but about one magnetic run in fifty ended in another state."}, "notes": ["The moments are spins alone, and a site's is that within a sphere whose radius is about 0.4 of its atom's shortest bond.", "In our tests on oxides, the gap in r²SCAN with a U missed measured ones by 0.5 eV on average, and was about as often too wide as too narrow."], "caution": "Some of these results are doubtful; see the notes after them.", "values": {"magnetic_order": "antiferromagnetic", "kind_of_order_is_decided_in_this_method": true, "net_moment_μB_per_formula_unit": 0.0, "site_moments_μB": {"V": [1.5, -1.5]}, "list_of_orders": [{"order": "the ground state's order (spins opposed in all of the V–V pairs at 2.94 Å, half at 5.01 Å and 3/5 at 5.81 Å)", "energy_meV_per_magnetic_atom": -85}, {"order": "spins opposed in all of the V–V pairs at 2.94 Å, all at 5.01 Å and none at 5.81 Å", "energy_meV_per_magnetic_atom": -85}, {"order": "spins opposed in all of the V–V pairs at 2.94 Å, none at 5.01 Å and 4/5 at 5.81 Å", "energy_meV_per_magnetic_atom": -83}, {"order": "spins opposed in half of the V–V pairs at 2.94 Å, half at 5.01 Å and 3/5 at 5.81 Å", "energy_meV_per_magnetic_atom": -44}, {"order": "parallel spins", "energy_meV_per_magnetic_atom": 0}]}, "structure": {"cell": {"a": 5.832, "b": 5.8, "c": 8.196}, "sites": [["Mg", "4c", 0.25, 0.25, 0.25], ["Al", "4e", 0, 0.25, 0.6307], ["V", "4a", 0, 0, 0], ["O", "8h", 0, 0.0009, 0.2417], ["O", "8i", 0.2488, 0.25, 0.9982]], "relaxed_in": "r²SCAN+U (U = 1 eV on V)", "starting_structure": "a calculated one from the Alexandria database"}, "ground_state": {"method": "r²SCAN+U", "program": "dft", "energy_above_hull_meV_per_atom": 27}, "notes_on_the_results": {"notes": ["By their coarse meshes of k-points, the list's energies can be several meV off.", "Spins are opposed in all of the V–V pairs at 2.90 Å.", "This is the lowest state found from 11 collinear starts. The list's distances and energies, per V, are from rougher runs with fewer k-points, on the structure relaxed from parallel spins. With the two compared states relaxed and with the full k-points, this state lies 95 meV per V below parallel spins. The list leaves out further states, from −44 up.", "The electrons with a U may settle in several states, and this is the lowest that a search found in this cell."]}}